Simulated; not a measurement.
{"formula": "Ta2MnFe", "space_group": "Fm-3m", "property": "relaxed structure and formation energy", "method": {"name": "r²SCAN", "program": "our DFT code", "known_error": "On magnetic metals in our tests, it missed measured formation enthalpies by 0.08 eV per atom and volumes by 2% on average. Its competing phases and elements may have used any of our builds. Put on one zero, their energies agreed within 0.13 meV per atom in nine of ten, but about one magnetic run in fifty ended in another state."}, "notes": ["A learned potential took the relaxation's first steps, and DFT finished it. No distortion of lower symmetry was looked for, except any that an order of spins or orbitals brings, so the crystal may be unstable against one.", "The values with spin–orbit coupling rest on a further run, with no atom moved and the spins started along c. All the others leave it out. In our tests on six compounds, our DFT code and VASP differed by 0.01 eV per atom on average in the coupling's effect on the formation energy.", "The hull is built from a list of measured and predicted phases of these elements, in the same method. Most of those were relaxed by a learned potential and then loosely by DFT, which in a few left the potential's cell as it was.", "In our tests the cohesive energies of 22 transition metals missed by 0.4 eV per atom on average, and a compound carries its elements' errors in proportion.", "The states at the Fermi level are averaged over about 0.1 eV.", "The formation energy is relative to bcc Ta, antiferromagnetic δ-Mn (lower in r²SCAN than its usual form) and ferromagnetic bcc Fe.", "Our list of phases has no other structure of this formula, so none was compared.", "r²SCAN puts the magnetic metals Cr, Fe and Co too low in energy beside many of their compounds, so one that has been made can seem unstable, most of all where that element is among its competing phases. In our tests, the formation energies of CoSb, Co₂P, Zr₂Co, HfCo₂, FeGe, FeSi and Cr₃Si lay about 0.1 to 0.2 eV per atom above measured ones, but those of Pt's alloys with Cr or Fe (CrPt₃, FePt, FePt₃ and Fe₃Pt) lay about as far below.", "r²SCAN can give a metal moments that are too large, or that the real one lacks, and can choose the wrong order."], "structure": {"cell": {"a": 6.105}, "sites": [["Ta", "8c", 0.25, 0.25, 0.25], ["Mn", "4a", 0, 0, 0], ["Fe", "4b", 0.5, 0.5, 0.5]], "relaxed_in": "r²SCAN", "before_relaxation": {"source": "a calculated one from the Alexandria database", "space_group": "Fm-3m", "cell": {"a": 6.121}, "sites": [["Ta", "8c", 0.25, 0.25, 0.25], ["Mn", "4a", 0, 0, 0], ["Fe", "4b", 0.5, 0.5, 0.5]]}}, "values": {"formation_energy_eV_per_atom": -0.068, "energy_above_hull_meV_per_atom": 44, "cohesive_energy_eV_per_atom": 6.02, "band_gap_eV": 0.0, "states_at_fermi_level_per_eV_per_atom": 0.47, "unenhanced_sommerfeld_coefficient_mJ_per_K2_per_mol_of_atoms": 1.12, "density_g_per_cm3": 13.8, "volume_Å3_per_atom": 14.22, "magnetic_order": "antiferromagnetic", "kind_of_order_is_decided_in_this_method": true, "net_moment_μB_per_formula_unit": 0.0, "formation_energy_with_spin_orbit_eV_per_atom": -0.081, "band_gap_with_spin_orbit_eV": 0.0, "states_at_fermi_level_with_spin_orbit_per_eV_per_atom": 0.5, "dimensions_of_bonding": 3, "is_polar": false, "nearest_neighbours_Å": {"Ta–Fe": 2.64, "Ta–Mn": 2.64}, "neighbours": {"Ta": "4 Mn at 2.64 Å, 4 Fe at 2.64 Å and 6 Ta at 3.05 Å", "Mn": "8 Ta at 2.64 Å and 6 Fe at 3.05 Å", "Fe": "8 Ta at 2.64 Å and 6 Mn at 3.05 Å"}, "lowest_mixture_of_other_formulas": [{"formula": "TaMn", "space_group": "Pm-3m", "share_of_atoms": 0.5, "formation_energy_eV_per_atom": -0.131, "structure_is_by_analogy": true}, {"formula": "Ta7Fe6", "space_group": "R-3m", "share_of_atoms": 0.25, "formation_energy_eV_per_atom": -0.089, "structure_is_from": "the Materials Project"}, {"formula": "Ta6Fe7", "space_group": "R-3m", "share_of_atoms": 0.25, "formation_energy_eV_per_atom": -0.094, "structure_is_from": "the Materials Project"}], "energy_above_that_mixture_meV_per_atom": 44}, "notes_on_the_results": {"notes": ["The relaxed crystal is itself among the listed phases, one built by analogy."]}, "run_times": {"relaxation_and_ground_state": ["The learned potential PET-OMat, first guess at the structure, which DFT may not use (4 atoms): 9 s on 4 vCPUs (Intel Xeon).", "Our DFT code, r²SCAN single point, 13 runs: from 3 s (4 atoms, 9×9×9 k-mesh, light settings) to 40 s (16 atoms, 256 k-points, spin-polarised, light settings) on 4 vCPUs (Intel Xeon), summing to 3.5 min.", "Our DFT code, r²SCAN single point, 3 runs (spin-polarised): from 13 s (16 atoms, 256 k-points, light settings) to 22 s (8 atoms, 2,048 k-points) on 16 vCPUs (Intel Xeon), summing to 49 s.", "Our DFT code, r²SCAN relaxation, 2 runs (4 atoms, spin-polarised): 11 s (9×9×9 k-mesh, 4 steps) and 19 s (8×8×8 k-mesh, 7 steps) on 4 vCPUs (Intel Xeon).", "Our DFT code, r²SCAN relaxation, 2 runs (4 atoms, 16×16×16 k-mesh, spin-polarised, 4 steps): 10 to 12 s each on 16 vCPUs.", "Our DFT code, r²SCAN single point, 2 runs (4 atoms, spin-polarised, light settings): 11 s (9×9×9 k-mesh) and 24 s (864 k-points) on 4 vCPUs (Intel Xeon).", "Our DFT code, r²SCAN single point with band energies (8 atoms, 2,048 k-points, bands at 193 k-points, spin-polarised): 28 s on 16 vCPUs (Intel Xeon).", "Our DFT code, r²SCAN single point with density of states (8 atoms, 245 k-points, 1,960-point k-mesh for the density of states, spin-polarised): 31 s on 16 vCPUs (Intel Xeon).", "Our DFT code, r²SCAN+SOC single point with density of states (8 atoms, 245 k-points, 1,960-point k-mesh for the density of states): 49 s on 16 vCPUs (AMD EPYC).", "Together these used 67 vCPU-minutes."]}}